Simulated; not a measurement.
{"formula": "Ca2N2Se", "space_group": "P-1", "property": "effective masses", "method": {"name": "r²SCAN without spin–orbit coupling or phonons, as the bare bands' conductivity masses, averaged over each edge's carriers at 300 K", "program": "The DFT code and BoltzTraP2 26.3.1", "known_error": "We have no test on magnets, whose masses depend strongly on the functional."}, "notes": ["A carrier's mass is the harmonic mean over directions.", "The distance to the next band is the least at one k-point, among the states within 0.1 eV of the edge.", "The moments are held in their order, which a real crystal may have lost at 300 K. Another order, even of nearly the same energy, can halve or double a heavy mass.", "The remaining notes are on the crystal's structure and ground state.", "Where the moments lie on non-metals, the gap in r²SCAN can be far narrower than a hybrid functional's.", "r²SCAN can choose the wrong magnetic order, or give one to a crystal that really has none."], "caution": "Some of these results are doubtful; see the notes after them.", "structure": {"cell": {"a": 4.012, "b": 6.845, "c": 7.146, "alpha": 78.82, "beta": 88.46, "gamma": 74.44}, "sites": [["Ca", "2i", 0.0577, 0.2789, 0.3682], ["Ca", "2i", 0.3272, 0.7374, 0.1178], ["N", "2i", 0.136, 0.4557, 0.9638], ["N", "2i", 0.4039, 0.5042, 0.4296], ["Se", "2i", 0.2886, 0.0021, 0.7418]], "relaxed_in": "r²SCAN", "starting_structure": "a calculated one from the Alexandria database"}, "values": {"electron_mass_mₑ": 0.96, "electron_masses_by_direction_mₑ": {"at 10° from the normal to the bc plane": 0.56, "at 9° from c": 1.2, "at 9° from b": 1.9}, "electron_density_of_states_mass_mₑ": 0.98, "effective_density_of_conduction_states_at_300_K_per_cm3": 2.4e+19, "distance_to_the_next_conduction_band_of_its_spin_eV": 0.31, "hole_mass_mₑ": 1.9, "hole_masses_by_direction_mₑ": {"at 14° from [10−1]": 1.3, "at 21° from [1−11]": 1.7, "at 19° from b": 5.4}, "hole_density_of_states_mass_mₑ": 2.1, "effective_density_of_valence_states_at_300_K_per_cm3": 7.8e+19, "distance_to_the_next_valence_band_of_its_spin_eV": 0.05}, "ground_state": {"method": "r²SCAN", "program": "dft", "energy_above_hull_meV_per_atom": 45, "magnetic_order": "antiferromagnetic"}, "notes_on_the_results": {"notes": ["The gap of these bands, 0.76 eV, is well under HSE06's, 1.71, so their edges may be other states than the real ones, or have other shapes.", "The magnetic cell is twice as large as the crystal's primitive cell. That folds the bands, so the next band can be the same one, brought from another wavevector.", "The remaining notes are on the crystal's structure and ground state.", "The crystal's relaxation began in space group C2/c with 10 atoms in the primitive cell, and didn't keep that symmetry."]}, "run_times": {"this_property": ["r²SCAN single point with band energies, 5 runs (20 atoms, 120 k-points, spin-polarised): from 51 s (bands at 76 k-points) to 96 s (bands at 285 k-points) on 16 vCPUs (AMD EPYC), summing to 5.7 min.", "BoltzTraP2, band interpolation and Boltzmann transport (20 atoms, 12 bands, 596 irreducible k-points): 16 s on 4 vCPUs (AMD EPYC).", "Together these used 93 vCPU-minutes."]}}